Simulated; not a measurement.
{"formula": "BaEr2CoO5", "space_group": "Immm", "property": "refractive index and optical absorption", "method": {"name": "r²SCAN+U by independent particles, moved to HSE06's gap, without excitons, local fields, phonons or spin–orbit coupling", "program": "our DFT code", "known_error": "We have no test on magnets or with 4f electrons held in the core, and in our tests on 54 other crystals with direct gaps over 1.2 eV, it missed the refractive index measured below the gap by 3% on average."}, "notes": ["In a magnet one shift for all transitions is crude, and those within an ion's own shell, which colour many such crystals, are missing. The 4f electrons of Er are held in the core, so every transition from or to them is missing, and the real crystal can absorb light below these onsets.", "The onsets share the error of HSE06's gap. In our tests on 44 magnetic insulators of 3d metals, HSE06 missed the measured gap, mostly an edge of absorption, by 0.7 eV on average, and was usually too wide.", "The remaining notes are on the crystal's structure and ground state.", "A real form can lie above another if it is made at high pressure or temperature. DFT can also misrank two forms, as r²SCAN puts rutile above anatase, and hcp Co above bcc.", "Er is calculated as trivalent, with its 4f electrons held in the core, so their moment and levels are left out. Its PAW file is pslibrary's, regenerated with an added f projector that was set by agreement with VASP.", "In our tests on oxides, the gap in r²SCAN with a U missed measured ones by 0.5 eV on average, and was about as often too wide as too narrow.", "r²SCAN+U can choose the wrong magnetic order, or give one to a crystal that really has none."], "caution": "Some of these results are doubtful; see the notes after them.", "values": {"refractive_index_at_long_wavelengths": 2.03, "electronic_permittivity": 4.1, "refractive_index_at_589_nm": 2.07, "refractive_index_at_589_nm_by_polarisation": {"along a": 2.08, "along b": 2.05, "along c": 2.07}, "birefringence_at_long_wavelengths": 0.021, "birefringence_at_589_nm": 0.026, "abbe_number": 35, "onset_of_direct_absorption_at_1_per_μm_eV": 3.9, "onset_above_band_gap_eV": 0.67, "onset_of_direct_absorption_at_10_per_μm_eV": 5.23, "direct_absorption_at_589_nm_per_μm": 0, "efficiency_of_an_ideal_solar_cell_0.5_μm_thick_by_direct_absorption_percent": 0.2}, "structure": {"cell": {"a": 3.73, "b": 5.725, "c": 11.378}, "sites": [["Ba", "2a", 0, 0, 0], ["Er", "4j", 0.5, 0, 0.2963], ["Co", "2c", 0.5, 0.5, 0], ["O", "2d", 0.5, 0, 0.5], ["O", "8l", 0, 0.2405, 0.3478]], "relaxed_in": "r²SCAN+U (U = 2.3 eV on Co)", "starting_structure": "a measured one from the Crystallography Open Database"}, "ground_state": {"method": "r²SCAN+U", "program": "our DFT code", "energy_above_hull_meV_per_atom": 17, "magnetic_order_without_4f_moments": "antiferromagnetic"}, "notes_on_the_results": {"notes": ["Every transition is moved up by 0.80 eV, which makes the least direct gap 3.22 eV, as in HSE06. That is also its band gap.", "The transition across r²SCAN+U's least direct gap is forbidden or nearly so: its Kane energy 2|p|²/m is under 0.01 eV. The first transition at that point whose mean Kane energy is 1 eV or more lies 3.01 eV higher.", "Direct absorption that is under 1 per μm, but can still matter in a thick piece, begins at the least direct gap of 3.22 eV.", "Some polarisation reaches 1 per μm at 3.82 eV, and at 4.20 eV all of them do, a spread of 0.38 eV. By axis, it is first reached at 3.94 eV along a, 3.82 eV along b and 4.20 eV along c. In between, the strongest absorption falls back to 1.2 per μm, at 4.03 eV.", "Up to 10 eV, the mean ε₂, smoothed by 0.1 eV, has a peak of 5.9 at 9.4 eV.", "The order of its spins splits polarisations that the given structure makes alike, so the spread of the onsets is unsure, and the birefringence may owe something to that order.", "The remaining notes are on the crystal's structure and ground state.", "The crystal lies 17 meV per atom above another structure of this formula, a measured one (COD 2002618) in space group Pnma."]}, "run_times": {"this_property": ["Our DFT code, HSE06 single point with band energies (18 atoms, 30 k-points, bands at 4 k-points, spin-polarised): 4.6 min on 16 vCPUs (AMD EPYC).", "Our DFT code, r²SCAN+U single point with independent-particle optics (18 atoms, 200 k-points, 100-point k-mesh for the optics, 172 bands, k·p interpolation between the k-points, spin-polarised): 95 s on 16 vCPUs (AMD EPYC).", "Our DFT code, r²SCAN+U single point with independent-particle optics (18 atoms, 200 k-points, 1 k-point for the optics, 66 empty bands, spin-polarised): 37 s on 16 vCPUs (AMD EPYC).", "Together these used 1.8 vCPU-hours."]}}